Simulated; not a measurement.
{"property": "migration barrier of a dopant or an impurity", "host": "SiO2", "host_structure": "α-quartz", "guest": "Mg", "defect": "interstitial Mg", "charge": 2, "unpaired_electrons": 0, "choice_of_charge": "Only this charge was tried. It needn't be the stable one at a given Fermi level.", "definition": "The highest point of the lowest path that was found on which the guest can travel without end in at least one direction, counted from the defect's lowest form (a form is a relaxed local minimum), at a fixed charge and spin. As for diffusion in equilibrium, the path needn't pass through that form, though a guest that starts there has to get out of it first. The guest may take a host atom's site while that atom stays beside it (within 3.3 Å for the lowest form, unless the path has a lower one, and about 4.7 Å on the way, or 0.3 Å more in the larger cell). It leaves out the energy to form the defect, and any trapping at others.", "method": "Plane-wave PAW DFT in our DFT code, on the host's r²SCAN lattice, with the supercell fixed and all atoms free. Forms were relaxed from many starts and joined by climbing-image elastic bands, in r²SCAN at 420 eV, in 72 sites with one mean-value k-point. The search then went on from its low forms and hops in 243 sites with the Γ point. In all it took 73 relaxations and 36 bands in r²SCAN. r²SCAN's barrier is from single points on the deciding structures, at 520 eV with one mean-value k-point. HSE06's adds to each of those the change from r²SCAN to HSE06 in the 72-site cell, where both relaxed the forms and the bands. HSE06 had no search of its own. The barrier has no spin polarisation. Single points at 420 eV, with the searches' k-points, then tested the lowest form and the highest saddle against r²SCAN's triplet and, if that lay under 2.5 eV above, against a start with opposite spins. Warnings about magnetism can come from those. A charged cell has a uniform background, and no correction, which would nearly cancel in a barrier. There is no zero-point, thermal, spin–orbit or added dispersion term.", "known_errors": "Against measured barriers of interstitials, r²SCAN missed 13 in covalent semiconductors, mostly silicon, by 0.11 eV on average (at worst 0.75 too low); 5 of H, Li and He in TiO₂, SnO₂ and In₂O₃ by 0.42 eV on average (at worst 1.15 too low); and 10 loosely measured ones, most in nitrides, by 0.43 eV on average (at worst 1.15 too low). HSE06 did about as well. None was of a halogen or in HfO₂, ZrO₂ or Al₂O₃, and a measured barrier can include trapping or be along a harder direction. The search can miss a lower form or path. A second one, with other random starts and twice the effort, moved 3 of 97 barriers by over 0.1 eV. VASP, on the same structures, came within 0.02 eV of 18 r²SCAN barriers of closed-shell defects in hosts with a gap, on average, and 0.11 at worst.", "migration_barrier_eV": {"r2SCAN": 0.12, "HSE06": 0.1}, "r2SCAN_barrier_is_for_travel": "along [0 0 1]", "directions": {"about": "These are r²SCAN's as relaxed, and those by extent count from form A. Directions and planes are in the conventional cell, and stand for their equivalents, which together may span more dimensions than one path does. All but the lowest had a lighter search, and so are upper bounds.", "r2SCAN_barriers_by_extent_of_travel_eV": {"along [0 0 1]": 0.12, "in all three dimensions": 1.48}}, "path": {"about": "Structures and energies here are r²SCAN's as relaxed, before the final single points, and energies count from form A. A letter stands for all of a form's copies by symmetry, and a hop may be taken either way. Up to five of the lowest forms are listed, with those on the path. Other atoms than those named may lie well off their sites.", "forms": {"A": {"r2SCAN_energy_eV": 0.0, "is": "Mg between the sites. Nearest to the guest are 2 O at 2.00 Å and 4 O at 2.21 to 2.25 Å."}, "B": {"r2SCAN_energy_eV": 0.25, "is": "Mg between the sites. Nearest to the guest are 6 O at 2.05 to 2.20 Å."}}, "hops": [{"hop": 1, "between": ["A", "A"], "largest_moves": "Mg by 1.8 Å", "r2SCAN_energies_along_it_eV": [0.0, 0.06, 0.12, 0.1, 0.03, 0.0], "is_the_highest": true}], "a_sequence_of_hops_that_repeats": [1], "at_the_highest_saddle": "Nearest to the guest are 4 O at 1.97 to 1.99 Å."}, "r2SCAN_as_relaxed_by_sites_in_the_supercell_eV": {"72": 0.11, "243": 0.12, "72, for the larger cell's form and saddle": 0.11}, "structures": {"about": "The cells are the host's r²SCAN ones. The atoms are those within 4.5 Å of the guest, in Å from it, as r²SCAN relaxed them. The saddle needn't lie beside the lowest form.", "space_group": "P3_221 (154)", "conventional_cell_ang": [[4.921, 0.0, 0.0], [-2.46, 4.262, 0.0], [0.0, 0.0, 5.416]], "supercell_ang": [[-7.381, 12.785, 0.0], [-7.381, -12.785, 0.0], [0.0, 8.523, 16.249]], "lowest_form": ["Mg 0.00 0.00 0.00", "O 0.24 -1.97 -0.29", "O 0.24 1.96 0.31", "O -1.54 -0.68 -1.44", "O -1.53 0.67 1.45", "O 1.24 0.87 -1.64", "O 1.25 -0.87 1.65", "Si -1.24 -2.24 -0.98", "Si -1.24 2.24 1.00", "Si 1.35 2.34 -0.88", "Si 1.35 -2.34 0.90", "Si 2.23 -0.07 -2.62", "Si 2.24 0.07 2.64", "O -2.22 2.66 -0.18", "O -2.22 -2.67 0.19", "Si -2.54 -0.04 -2.63", "Si -2.54 0.03 2.65", "O 3.25 -0.70 -1.54", "O 3.27 0.69 1.58", "O 1.28 -1.19 -3.27", "O 1.29 1.19 3.29", "O 2.79 2.54 -0.24", "O 2.78 -2.56 0.26", "O 0.88 3.58 -1.73", "O 0.87 -3.57 1.76", "O -3.43 1.08 -1.91", "O -1.15 -3.23 -2.21", "O -3.43 -1.09 1.94", "O -1.16 3.23 2.22", "O -1.61 0.59 -3.78", "O -1.60 -0.59 3.79", "Si -3.65 2.29 -0.86", "Si -3.65 -2.30 0.88", "Si 3.81 -2.08 -0.92", "Si 3.81 2.07 0.94"], "highest_saddle": ["Mg 0.00 0.00 0.00", "O -1.68 -0.80 -0.64", "O 0.15 -1.86 0.64", "O 1.37 1.02 -1.02", "O 0.19 1.70 1.02", "Si -1.33 -2.31 0.00", "Si 1.36 2.35 0.00", "O 1.30 -1.16 -2.38", "O -1.66 0.55 2.38", "Si 2.37 -0.07 -1.84", "Si -1.25 2.01 1.84", "Si -2.69 -0.11 -1.82", "Si 1.25 -2.38 1.82", "O -1.65 0.53 -2.87", "O 1.28 -1.16 2.87", "O 3.26 -0.69 -0.66", "O -2.22 2.48 0.66", "O -1.20 -3.34 -1.18", "O -2.29 -2.71 1.18", "O 0.82 3.64 -0.72", "O 2.75 2.53 0.72", "O 2.65 -2.57 1.08", "O -3.55 1.01 -1.08", "O -1.10 3.01 -2.40", "O 3.16 0.55 2.41", "Si -1.18 1.91 -3.59", "Si 2.25 -0.06 3.60", "Si 3.75 -2.10 -0.02", "Si -3.69 2.19 0.02", "O 3.19 0.60 -3.01", "O -1.08 3.07 3.01", "Si 1.25 -2.29 -3.58", "Si -2.61 -0.06 3.58"]}, "warnings_in_any_run_including_those_set_aside": {"cutoff_below_recommended": "The cutoff of 420 eV is below the recommended 500 eV.", "neb_end_point": "The first end point is at least 0.384 eV higher than another geometry on the same side of the energy maximum, so the barrier from this end point is underestimated.", "lost_moment": "An atom or the cell lost its initial magnetic moment."}, "run_times": ["a first look at one charge, with several r²SCAN relaxations side by side, in our DFT code (73 atoms): 84 s on 16 vCPUs (AMD EPYC).", "a stretch of the search, which is many r²SCAN relaxations and elastic bands, in our DFT code, 2 runs (73 to 244 atoms): 1,693 to 1,704 s each on 16 vCPUs (AMD EPYC).", "r²SCAN single point, in our DFT code, 2 runs (73 atoms): 12 s each on 16 vCPUs (AMD EPYC).", "r²SCAN single point, at the higher cutoff and on the finer mesh, in our DFT code, 2 runs (244 atoms): 55 to 66 s each on 16 vCPUs (AMD EPYC).", "relaxations in r²SCAN and then in HSE06, in our DFT code (73 atoms): 45 s on 16 vCPUs (AMD EPYC).", "elastic bands in r²SCAN and then in HSE06, with their ends' relaxations, in our DFT code (73 atoms): 227 s on 16 vCPUs (AMD EPYC).", "HSE06 single point, in our DFT code (73 atoms): 34 s on 16 vCPUs (AMD EPYC).", "r²SCAN single points that test a closed shell against spin-polarised states, in our DFT code, 3 runs (73 to 244 atoms): 36 to 116 s each on 16 vCPUs (AMD EPYC, Intel Xeon)."]}